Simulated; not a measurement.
{"formula": "SrScAsH2", "space_group": "Cmcm", "property": "lattice thermal conductivity", "of": {"temperature_K": 600}, "method": {"name": "the phonons' Boltzmann equation with three-phonon, four-phonon and isotope scattering but none by electrons, and wave-like tunnelling between branches, on forces from r²SCAN", "program": "The DFT code, phono3py 4.13 and FourPhonon 1.3, with our own scripts for the force constants", "known_error": "In our test of r²SCAN near 300 K on 44 crystals that are bonded in three dimensions, it lay typically 13% above single crystals' measured values and 50% above polycrystals', and one in ten was off by a factor of 2. None of those was a metal or a magnet, or held hydrogen."}, "notes": ["The crystal is taken as perfectly ordered, and any mixing of its elements on one kind of site, as in a solid solution, would usually lower the conductivity, and greatly if their masses differ widely.", "The conductivity is a mean over directions, for the perfect lattice as it is at 0 K, whether or not that survives to this temperature.", "The force constants were fitted to the forces in 128 randomly displaced supercells, without the long-range forces of Born charges, which need a gap.", "In r²SCAN the crystal has no gap, or one of under 0.1 eV. Heat that electrons carry, which is most of a good metal's, is left out, and so is their scattering of phonons. In our test, InAs, InSb and black phosphorus, whose calculated gaps are under 0.1 eV, came within 13% of their measured conductivities. Cu, TiC and θ-TaN came within 15% of the lattice's part in published calculations that have that scattering, but W was 4 times as high. Al was about 2 to 3.5 times as high as published even without it. TiN, HfN, TaC and NbC, which were checked for their high values, were 4 to 9 times as high as published lattice parts.", "The strongest bonds set the cubic forces' share, which says little of a loosely held atom.", "The carriers' medians are weighted by the heat that each mode carries, and that of the free path needn't be the product of the other two. These medians follow whichever modes still carry the heat, so more scattering can raise them.", "Branches are counted from the lowest at each wavevector.", "The phonons' mesh has 910 wavevectors, and a listed mode's share of the heat is that of all its equivalent wavevectors together. The modes nearest Γ also stand for the longer waves that the mesh misses, so their shares, and those of the lowest frequencies, depend on the mesh.", "Tunnelling between branches is in the conductivity, and is left out of the shares of the heat and of the medians.", "Hydrogen's zero-point motion is large, and its effect on the force constants is left out. In our test, r²SCAN gave LiH 1.5 times its measured conductivity, and NaH 3 times a pressed pellet's.", "The heat capacity and the diffusivity too are the vibrations' alone.", "The supercells' electrons are smeared by 0.2 eV, which weakens any anomaly that comes from the Fermi surface.", "Wavevectors q are in the reciprocal axes of the conventional cell."], "caution": "The crystal's structure or ground state is in some doubt; see the notes after the results.", "values": {"conductivity_W_per_m_K": 4.7, "conductivity_by_axis_W_per_m_K": {"a": 6.1, "b": 3.3, "c": 4.7}, "isotopically_pure_conductivity_W_per_m_K": 4.7, "conductivity_in_100_nm_grains_W_per_m_K": 3.8, "conductivity_by_axis_within_one_100_nm_grain_W_per_m_K": {"a": 5.0, "b": 2.4, "c": 3.9}, "frequency_below_which_heat_is_carried_in_100_nm_grains_cm-1": {"50%": 94, "90%": 197}, "percent_of_heat_by_the_lowest_three_branches_in_100_nm_grains": 51, "lattice_thermal_diffusivity_mm2_per_s": 2.2, "isochoric_heat_capacity_MJ_per_m3_K": 2.1, "heat_carriers": {"median_free_path_nm": 13, "median_speed_km_per_s": 2.7, "median_lifetime_ps": 5.4, "percent_of_heat_capacity_that_carries_half_the_heat": 2.9}, "frequency_below_which_heat_is_carried_cm-1": {"50%": 82, "90%": 184}, "percent_of_heat_by_frequency_cm-1": {"0 to 50": 25, "50 to 75": 20, "75 to 100": 15, "100 to 125": 9, "125 to 150": 8, "150 to 175": 10, "175 to 200": 4, "200 to 225": 2, "225 to 250": 2, "over 250": 4}, "percent_of_heat_by_branch": {"1": 22, "2": 17, "3": 20, "4": 3, "5": 3, "6": 2, "7 to 30": 32}, "modes_that_carry_the_most_heat": [{"branch": 3, "at": "q = (0, 0, 1/7)", "equivalent_wavevectors": 2, "frequency_cm-1": 32, "speed_km_per_s": 4.8, "lifetime_ps": 36, "percent_of_heat": 1.9}, {"branch": 3, "at": "q = (1/13, 0, 0)", "equivalent_wavevectors": 2, "frequency_cm-1": 38, "speed_km_per_s": 5.7, "lifetime_ps": 24, "percent_of_heat": 1.8}, {"branch": 1, "at": "q = (1/13, 0, 1/7)", "equivalent_wavevectors": 4, "frequency_cm-1": 26, "speed_km_per_s": 2.8, "lifetime_ps": 60, "percent_of_heat": 1.8}, {"branch": 3, "at": "q = (1/13, 1/5, 0)", "equivalent_wavevectors": 4, "frequency_cm-1": 46, "speed_km_per_s": 5.2, "lifetime_ps": 16, "percent_of_heat": 1.6}, {"branch": 3, "at": "q = (0, 1/5, 0)", "equivalent_wavevectors": 2, "frequency_cm-1": 31, "speed_km_per_s": 5.4, "lifetime_ps": 28, "percent_of_heat": 1.5}, {"branch": 3, "at": "q = (0, 1/5, 1/7)", "equivalent_wavevectors": 4, "frequency_cm-1": 41, "speed_km_per_s": 4.5, "lifetime_ps": 20, "percent_of_heat": 1.5}, {"branch": 1, "at": "q = (1/13, 1/5, 1/7)", "equivalent_wavevectors": 8, "frequency_cm-1": 31, "speed_km_per_s": 2.8, "lifetime_ps": 27, "percent_of_heat": 1.4}, {"branch": 2, "at": "q = (1/13, 1/5, 1/7)", "equivalent_wavevectors": 8, "frequency_cm-1": 37, "speed_km_per_s": 3.5, "lifetime_ps": 13, "percent_of_heat": 1.1}], "heat_capacity_weighted_anharmonic_linewidth_percent_of_frequency": 3.4, "cubic_forces_at_classical_thermal_displacements_percent_of_harmonic": 26, "four_phonon_percent_of_heat_carrying_phonons_scattering": 14, "tunnelling_percent_of_conductivity": 5}, "structure": {"cell": {"a": 3.881, "b": 11.966, "c": 7.352}, "sites": [["Sr", "4c", 0, 0.2692, 0.25], ["Sc", "4a", 0, 0, 0], ["As", "4c", 0, 0.5442, 0.25], ["H", "8f", 0, 0.1669, 0.5578]], "relaxed_in": "r²SCAN", "starting_structure": "a calculated one from the Alexandria database"}, "ground_state": {"method": "r²SCAN", "program": "dft", "energy_above_hull_meV_per_atom": 0, "magnetic_order": "none"}, "notes_on_the_results": {"notes": ["The conductivity would be 20% higher without four-phonon scattering, and 1% lower in the relaxation-time approximation.", "Our own correction for the longest sound waves, which phono3py's mesh samples poorly, gives 8% of the conductivity.", "The grains' walls are taken to scatter every phonon. The conductivity in grains includes 0.23 W/(m K) of tunnelling, which was calculated again with the walls' scattering added to the modes' widths. The values by axis within one grain include tunnelling.", "Tunnelling isn't calculated again for the mean values without four-phonon scattering and with one isotope of each element, but is held at 0.22 W/(m K).", "By the fitted force constants, the lowest optical mode at Γ is 91 cm⁻¹, moving the atoms mostly along c, with 57% of its kinetic energy on Sr, 33% on As and 10% on Sc; and the lowest mode of the waves that double the cell, at q = (0, 0, 1/2), is 59 cm⁻¹, moving the atoms mostly along b, with 46% of its kinetic energy on As, 40% on Sr and 13% on Sc. A mode can be low because its atoms are heavy, so these shares needn't show which atom is held most loosely.", "A separate calculation of its harmonic spectrum, by frozen waves, found no imaginary mode at its own wavevectors.", "The remaining notes are on the crystal's structure and ground state.", "The ground state's bands, in r²SCAN, touch or overlap only slightly, and that functional can close a real gap."]}, "run_times": {"this_property": ["Drawing of randomly displaced supercells: 1 s on 4 vCPUs (AMD EPYC).", "r²SCAN single point, 132 runs: from 9 s (30 atoms, 3×3×3 k-mesh) to 78 s (50 atoms, 60 k-points) on 16 vCPUs, summing to 67 min.", "phono3py and FourPhonon, phonon Boltzmann transport with three-phonon scattering and randomly sampled four-phonon processes, after a fit of force constants to given forces (10 atoms, 910 three-phonon q-points): 3.0 min on 16 vCPUs (Intel Xeon).", "Together these used 19 vCPU-hours."]}}